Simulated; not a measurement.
{"formula": "TaMoCo", "space_group": "Ima2", "property": "orbital make-up of the electronic states", "method": {"name": "r²SCAN, with Löwdin's projections of the states", "program": "our DFT code", "known_error": "In our tests on 61 crystals, our DFT code and VASP agreed within 0.05 eV on a centre and 1 point on a share nine times in ten, but another choice of orbitals often changes a share by 10 to 60% of itself, and typically moves a centre by 0.1 eV, or by 0.3 for an early metal's d and 0.7 for a metal's p."}, "notes": ["Our DFT code projects the states on free atoms' orbitals, made orthogonal by Löwdin's method, and our own script averages over energy, so counts and shares are approximate.", "A shell's centre is the mean energy of the middle 80% of its filled states, over all its element's atoms, and its marks are the means around their 10% and 90% points. Its count includes its share of the bonds, so a formally empty shell has one too.", "Energies are from the Fermi level, and states are counted down to −12 eV, or −17 for Ta 5d and Mo 4d. A shell may have gaps between its marks, so its centre is a mean and needn't be a level. Weight in a distant band can pull a mark far out, and the centre too.", "Densities of states are of both spins, and are converged to about 5%, except beside narrow peaks and in dips. Those at the Fermi level are averaged over about 0.1 eV, so beside a steep edge they take in its tail.", "The rest of the states lies in shells that aren't named, such as most elements' outer s, or in no orbital, as between the atoms. Most metals' empty p shells aren't projected on, so their neighbours' counts and shares take in part of that weight.", "These states are calculated without spin–orbit coupling, which would split Ta 5d.", "The remaining notes are on the crystal's structure and ground state.", "r²SCAN puts the magnetic metals Cr, Fe and Co too low in energy beside many of their compounds, so one that has been made can seem unstable, most of all where that element is among its competing phases."], "structure": {"cell": {"a": 4.855, "b": 5.998, "c": 6.005}, "sites": [["Ta", "4b", 0.25, 0.1589, 0], ["Mo", "4b", 0.25, 0.6609, 0.1809], ["Co", "4a", 0, 0, 0.3419]], "relaxed_in": "r²SCAN", "starting_structure": "a calculated one from the Alexandria database"}, "values": {"filled_shells": {"Ta 5d": {"electrons_per_atom": 4.0, "centre_eV": -2.48, "lower_mark_eV": -4.6, "upper_mark_eV": -0.5}, "Mo 4d": {"electrons_per_atom": 5.3, "centre_eV": -2.41, "lower_mark_eV": -4.6, "upper_mark_eV": -0.5}, "Co 3d": {"electrons_per_atom": 7.8, "centre_eV": -2.34, "lower_mark_eV": -4.0, "upper_mark_eV": -0.8}}, "states_at_the_fermi_level_per_eV_per_atom": 1.0, "mean_states_per_eV_per_atom_in_ranges_from_the_fermi_level": {"−1.5 to 0 eV": 1.21, "−0.3 to 0 eV": 0.87, "0 to 0.3 eV": 0.87, "0 to 1.5 eV": 0.9}, "shares_at_the_fermi_level_percent": {"Mo 4d": 36, "Ta 5d": 27, "Co 3d": 22, "the rest": 15}, "states_at_the_fermi_level_per_eV_per_atom_of_its_element": {"Ta 5d": 0.8, "Mo 4d": 1.08, "Co 3d": 0.67}}, "ground_state": {"method": "r²SCAN", "program": "our DFT code", "energy_above_hull_meV_per_atom": 108, "magnetic_order": "none"}, "notes_on_the_results": {"notes": ["Within 1.5 eV of the Fermi level the density of states, per eV and atom and averaged over about 0.1 eV, is highest (1.77) at −1.05 eV. Within 1.5 eV of the Fermi level it is lowest (0.74) at +0.65 eV."]}, "run_times": {"this_property": ["Our DFT code, r²SCAN single point with density of states (6 atoms, 10×10×10 k-mesh, 17×17×17 k-mesh for the density of states): 34 s on 16 vCPUs (AMD EPYC)."]}}